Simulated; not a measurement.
{"formula": "Mn2ZnGe", "space_group": "P4/mmm", "property": "Bader charges", "method": {"name": "r²SCAN, with Bader's analysis of the density", "program": "our DFT code", "known_error": "In our tests on over 100 crystals, our DFT code's and VASP's mean charges of an element differed by 0.01 e in the median, and by about 0.3 e at most, in perchlorates, where our DFT code's match a calculation with all the electrons."}, "notes": ["A Bader charge is not an oxidation state: in a salt it's usually smaller, and in an alloy it also counts how the atoms share the space.", "Our own script averages the atoms' charges, and gives any maximum of the density on a bond between two like atoms of a non-metal or metalloid to those atoms.", "Electrons between the atoms, as in an electride, count as an atom's unless the density has a maximum there.", "The remaining notes are on the crystal's structure and ground state.", "r²SCAN can give a metal moments that are too large, or that the real one lacks, and can choose the wrong order.", "r²SCAN's large moments on Mn made several metals' volumes over 5% too large in our tests."], "caution": "The crystal's structure or ground state is in some doubt; see the notes after the results.", "structure": {"cell": {"a": 3.927, "c": 3.647}, "sites": [["Mn", "2e", 0, 0.5, 0.5], ["Zn", "1a", 0, 0, 0], ["Ge", "1c", 0.5, 0.5, 0]], "relaxed_in": "r²SCAN", "starting_structure": "a calculated one from the Alexandria database"}, "values": {"mean_charges_e": {"Mn": 0.44, "Zn": -0.11, "Ge": -0.76}, "mean_basin_volumes_Å3": {"Mn": 12.3, "Zn": 13.6, "Ge": 18.1}}, "ground_state": {"method": "r²SCAN", "program": "our DFT code", "energy_above_hull_meV_per_atom": 34, "magnetic_order": "antiferromagnetic"}, "notes_on_the_results": {"notes": ["The remaining notes are on the crystal's structure and ground state.", "Against the structure on which the magnetic orders were first compared, the lowest one's relaxation strains the crystal by up to 3.6%."]}, "run_times": {"this_property": ["Our DFT code, r²SCAN single point with Bader charges (8 atoms, 2,000 k-points, spin-polarised): 24 s on 16 vCPUs (AMD EPYC)."]}}